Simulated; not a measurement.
{"formula": "SrMg2Pd", "space_group": "Cmcm", "property": "surface energy and work function", "of": {"face": "(0 0 1)", "termination": "Mg, with SrPd at 1.55 Å beneath it as cut"}, "method": {"name": "r²SCAN on a slab", "program": "dft", "known_error": "In our r²SCAN tests, work functions were 0.2 eV too low on average and up to 0.7 (37 faces of 16 crystals), and five elements' mean surface energies within 21% of measurement; compounds' are untested."}, "notes": ["The surface stress is rough: in our test on one face of a metal, it went from 0.8 to 1.9 N/m with the mesh and the thickness.", "The cut breaks 16.2 Sr–Mg (3.60 Å), 8.1 Mg–Mg (3.05 Å) and 8.1 Mg–Pd (2.81 Å) bonds per nm², for the two new faces together.", "The slab is bare and stoichiometric. A learned potential (PET-OMat) chose its cut and starting positions, from which r²SCAN relaxed it. A reconstruction may have been missed, and no other thickness was tried."], "values": {"surface_energy_J_per_m2": 0.75, "work_function_eV": 3.27, "tensile_surface_stress_averaged_over_directions_N_per_m": 0.6, "outer_atoms_move_out_from_slab_middle_A": {"Mg": -0.11}}, "structure": {"cell": {"a": 4.366, "b": 11.33, "c": 8.205}, "sites": [["Sr", "4c", 0, 0.0529, 0.25], ["Mg", "8f", 0, 0.3333, 0.0606], ["Pd", "4c", 0, 0.7721, 0.25]], "relaxed_in": "r²SCAN", "starting_structure": "a calculated one from the Materials Project", "slab": {"atoms": 16, "thickness_A": 16.4, "surface_cell": {"a": 4.37, "b": 6.07, "gamma": 68.9}}}, "ground_state": {"method": "r²SCAN", "program": "dft", "energy_above_hull_meV_per_atom": 0, "magnetic_order": "none"}, "run_times": {"this_property": ["The learned potential PET-OMat, first guess at the structure, which DFT may not use (8 atoms): 7 s on 4 vCPUs (Intel Xeon).", "The learned potential PET-OMat, screening and relaxations of candidate slabs, 3 runs (at most 112 atoms): from 22 s (1 face) to 2.3 min (13 faces) on 16 vCPUs (AMD EPYC), summing to 3.1 min.", "r²SCAN relaxation in a fixed cell, 3 runs (cell with vacuum): from 18 s (16 atoms, 81 k-points, 3 steps) to 56 s (40 atoms, 20 k-points, 4 steps) on 16 vCPUs (AMD EPYC), summing to 95 s.", "r²SCAN single point, 6 runs: from 8 s (8 atoms, 1,050 k-points) to 42 s (40 atoms, 35 k-points, cell with vacuum) on 16 vCPUs, summing to 2.1 min.", "Together these used 1.8 vCPU-hours.", "These runs were for 3 cuts of its faces together."]}}